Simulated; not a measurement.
{"material": "amorphous SiO₂/largely crystalline HfO₂ with an oxide layer of 75% Al and 25% Ga", "family": "dipole layers between amorphous silica and largely crystalline hafnia", "design": {"dopant": "Ga", "codopant": "Al", "share": 75}, "added_cations_1e14_per_cm2": {"Al": 5.44, "Ga": 1.81}, "method": "Learned potentials made this structure. NEP89 quenched the two films, and PET-MAD relaxed them, and then, with every mass set to 25 u, melted the middle of the stack at 5000 K, held it at 3200 K for 4.5 ps, cooled it to 1400 K in 9 ps and then to 100 K, and relaxed it. r²SCAN at 500 eV (PAW, Γ point, dipole correction) then relaxed it for up to 12 steps, towards 0.12 eV/Å. Atoms tagged 0 stayed where the potentials put them, and those tagged 2 moved as one body. The undoped stacks' and crystalline oxides' values were calculated beforehand in the DFT code, with the same PAW files. A threshold shift is the vacuum step of a blank, which is the same stack with a layer of HfO₂, less this stack's.", "check_against_measurements": "This method missed its check: for six elements, differences between mean shifts were 0.32 V off, where 0.25 was allowed and predicting no change gives 0.44. That supports a large change's direction, and not its size. The other quantities are unchecked. Measured with Al alone, in other stacks: +40 mV for each 10¹⁴/cm² (Suarez-Segovia et al., IEEE Electron Device Letters), and +0.12 V for 0.56 nm of its oxide (Zheng et al., IEEE Transactions on Electron Devices, 2022). No measured shift was compared for Ga.", "limits": "There is no silicon channel, gate metal or fixed charge, and the layer was put at the interface by hand. The potentials have no explicit long-range electrostatics. PET-MAD's energies favour large dipoles more than r²SCAN's do, so it probably exaggerates differences between layers. The slab's free faces can set its gap. The melt's height is fixed by an assumed volume for each oxide, which the added thickness mostly repeats.", "note": "This is one small glass. Its step scatters from glass to glass by 0.6 to 1.2 V, depending on the layer, so only the mean of many is a prediction. A state's shares are as the DFT code divides it among the atoms, and another division would give other shares.", "zero_of_the_shifts": "The blank only adds HfO₂ to HfO₂, which should shift nothing, yet its vacuum step lies 0.26 ± 0.05 V from that of the stack with no layer, for an unknown cause. So the zero of these shifts is unsure by about that much, and those from the blank were mostly more negative than the measured ones.", "threshold_shift_of_all_cells_V": {"mean": 0.193, "standard_error": 0.076, "cells": 128, "mean_from_the_stack_with_no_layer": 0.458}, "r2SCAN": {"vacuum_step_hafnia_less_silica_eV": -1.75, "slab_gap_eV": 4.302, "highest_filled_state_shares": {"O": 0.95, "Si": 0.0, "Hf": 0.04, "Al": 0.0, "Ga": 0.0}, "lowest_empty_state_shares": {"O": 0.42, "Si": 0.0, "Hf": 0.58, "Al": 0.0, "Ga": 0.0}, "threshold_shift_V": 0.411, "largest_force_left_eV_per_angstrom": 0.095, "dopants": {"Al": {"effective_coordination_number": 4.32, "oxygen_bond_angstrom": 1.805, "share_of_its_oxygens_on_Si": 0.35, "share_of_its_oxygens_on_Hf": 0.83}, "Ga": {"effective_coordination_number": 3.93, "oxygen_bond_angstrom": 1.84, "share_of_its_oxygens_on_Si": 0.67, "share_of_its_oxygens_on_Hf": 0.56}}, "Si_O_Si_bridges": 41, "oxygens_on_one_Si": 14, "O_O_bonds": 0}, "structure_from_the_learned_potentials": {"cell_angstrom": [10.5, 10.5, 29.0], "elements": "O Si O O O O Si O O O Si O O O Si O O Si O Si O Si O O O Si O Si Si O Si Si O O O O Si O O O O O Si O O O O O Si Si Si Si O O O O O O O O Si O O Si Si Si O O Si O Si O Hf O O O Hf Hf Hf O O O Hf Hf O O O Hf Hf O O Hf O O O O Hf O O Hf Hf Hf O O O O O O Hf O Hf O O O O O Hf O Hf Hf O Hf O Hf O O O O O O Hf O Hf O O O O O Hf Hf O O O O Al Al O O Al Al O O Ga Al Al O O O O O O O Ga O", "tags": "10101111011001011011101010001011110111000010000100101010010000010110110022222221112212211212111112211222112221112121212121212121221122121211121111111111111111111111", "positions_angstrom": [[7.077, 4.55, 11.691], [9.276, 6.598, 9.014], [2.706, 0.622, 11.399], [2.996, 5.014, 5.297], [0.166, 2.106, 11.096], [6.217, 8.776, 13.717], [2.651, 4.745, 12.367], [1.147, 9.188, 12.511], [1.563, 6.036, 7.028], [8.592, 6.439, 10.495], [2.584, 10.026, 12.603], [9.256, 2.443, 7.581], [2.486, 1.594, 9.021], [10.26, 8.941, 14.672], [8.118, 1.306, 7.47], [7.373, 0.514, 13.37], [5.338, 0.693, 18.35], [5.619, 5.34, 8.568], [6.812, 9.897, 11.109], [3.536, 0.672, 10.012], [9.72, 4.34, 11.003], [3.418, 9.474, 7.551], [5.118, 1.18, 10.327], [8.483, 7.932, 8.496], [2.724, 0.288, 14.062], [4.455, 5.193, 6.0], [5.246, 6.572, 5.638], [1.819, 4.564, 6.364], [10.162, 9.45, 13.112], [4.248, 5.209, 7.658], [6.762, 0.895, 10.373], [0.536, 3.558, 10.477], [4.214, 4.247, 12.212], [0.19, 5.998, 14.996], [0.328, 7.123, 8.96], [8.714, 8.788, 12.633], [2.816, 0.794, 15.621], [1.882, 4.284, 11.017], [0.644, 3.569, 8.869], [4.739, 2.2, 7.714], [10.146, 8.079, 6.586], [4.772, 8.794, 6.975], [7.246, 9.57, 12.655], [6.522, 4.073, 8.049], [7.016, 1.912, 6.436], [3.622, 9.763, 9.154], [6.17, 6.789, 8.096], [7.968, 1.697, 11.192], [5.922, 2.996, 6.958], [5.887, 7.631, 6.722], [9.362, 1.809, 12.043], [8.675, 8.676, 7.07], [2.788, 6.319, 12.859], [8.685, 10.321, 7.119], [3.782, 9.038, 12.266], [0.257, 4.085, 6.261], [2.465, 3.141, 6.886], [3.076, 10.03, 16.614], [2.119, 8.528, 7.404], [7.323, 1.287, 8.885], [10.026, 3.853, 7.715], [3.101, 0.407, 6.818], [5.366, 3.873, 5.698], [5.532, 5.118, 11.689], [0.922, 7.451, 7.467], [8.548, 5.266, 11.638], [5.628, 6.465, 12.538], [9.201, 5.213, 8.115], [10.462, 2.239, 16.153], [5.234, 5.338, 10.105], [3.167, 1.871, 7.566], [7.318, 8.254, 6.232], [9.714, 2.399, 22.174], [8.36, 9.402, 23.634], [3.109, 5.898, 23.644], [8.359, 5.898, 23.635], [9.727, 5.897, 22.167], [7.058, 4.146, 23.273], [9.727, 9.4, 22.165], [3.573, 7.534, 18.242], [3.84, 5.131, 15.525], [4.595, 9.451, 20.064], [1.812, 7.648, 23.274], [7.064, 7.649, 23.265], [4.617, 6.044, 20.044], [8.301, 0.662, 21.684], [5.91, 2.4, 23.702], [7.541, 1.993, 14.603], [5.485, 7.831, 18.961], [3.051, 4.141, 21.693], [6.21, 3.373, 14.376], [1.805, 0.65, 23.281], [4.31, 2.361, 20.139], [1.06, 7.823, 19.162], [5.411, 8.402, 16.884], [1.846, 7.538, 16.397], [2.307, 6.18, 14.87], [0.657, 2.399, 23.703], [5.58, 4.146, 21.889], [5.716, 4.578, 15.876], [10.264, 4.18, 19.328], [4.475, 5.899, 22.171], [0.331, 4.146, 21.891], [5.919, 5.904, 23.694], [8.372, 4.259, 18.542], [7.052, 6.515, 19.239], [3.064, 7.651, 21.689], [5.579, 0.653, 21.889], [4.463, 2.4, 22.18], [6.919, 2.594, 16.698], [3.572, 0.718, 19.534], [9.67, 5.947, 20.1], [5.92, 9.397, 23.695], [8.0, 8.69, 15.831], [5.59, 7.65, 21.877], [1.742, 0.858, 18.994], [7.058, 0.651, 23.272], [9.966, 2.368, 20.137], [4.474, 9.4, 22.173], [10.325, 0.58, 19.119], [3.101, 2.402, 23.662], [2.498, 6.599, 19.634], [8.302, 4.14, 21.685], [6.381, 4.55, 19.552], [0.668, 5.902, 23.698], [9.652, 9.425, 20.072], [3.108, 9.402, 23.645], [9.249, 1.188, 15.67], [0.331, 0.653, 21.89], [3.05, 0.662, 21.694], [8.911, 6.852, 15.449], [9.924, 0.516, 12.855], [1.806, 4.146, 23.28], [8.351, 2.4, 23.653], [3.748, 7.741, 14.856], [0.342, 7.649, 21.88], [8.293, 0.802, 18.481], [8.314, 7.651, 21.68], [6.798, 0.507, 19.794], [8.777, 7.638, 19.434], [1.588, 4.311, 13.584], [0.667, 9.396, 23.696], [1.554, 4.986, 19.024], [6.924, 2.544, 19.615], [5.51, 1.398, 16.756], [8.049, 2.561, 18.118], [9.094, 2.876, 13.273], [7.274, 5.847, 15.692], [6.328, 9.135, 15.523], [0.636, 8.089, 17.51], [5.51, 4.494, 17.877], [1.378, 1.547, 15.913], [9.382, 9.897, 15.981], [10.272, 4.456, 13.954], [3.536, 8.328, 16.554], [9.075, 5.61, 13.154], [9.526, 7.228, 17.419], [10.078, 3.612, 15.486], [10.11, 2.451, 17.743], [10.468, 9.766, 17.438], [3.993, 1.852, 16.029], [7.14, 9.029, 19.32], [4.51, 7.702, 13.167], [6.364, 0.371, 15.66]]}, "structure_after_r2SCAN": {"cell_angstrom": [10.5, 10.5, 29.0], "elements": "O Si O O O O Si O O O Si O O O Si O O Si O Si O Si O O O Si O Si Si O Si Si O O O O Si O O O O O Si O O O O O Si Si Si Si O O O O O O O O Si O O Si Si Si O O Si O Si O Hf O O O Hf Hf Hf O O O Hf Hf O O O Hf Hf O O Hf O O O O Hf O O Hf Hf Hf O O O O O O Hf O Hf O O O O O Hf O Hf Hf O Hf O Hf O O O O O O Hf O Hf O O O O O Hf Hf O O O O Al Al O O Al Al O O Ga Al Al O O O O O O O Ga O", "tags": "10101111011001011011101010001011110111000010000100101010010000010110110022222221112212211212111112211222112221112121212121212121221122121211121111111111111111111111", "positions_angstrom": [[7.216, 4.372, 11.565], [9.276, 6.598, 9.014], [2.748, 0.541, 11.395], [2.996, 5.014, 5.297], [0.121, 2.044, 10.933], [6.325, 8.592, 13.49], [2.813, 4.531, 12.255], [1.251, 9.0, 12.336], [1.563, 6.036, 7.028], [8.616, 6.353, 10.486], [2.683, 9.827, 12.483], [9.256, 2.443, 7.581], [2.486, 1.594, 9.021], [10.29, 8.734, 14.427], [8.118, 1.306, 7.47], [7.583, 0.279, 13.242], [5.447, 0.426, 18.108], [5.619, 5.34, 8.568], [6.836, 9.804, 10.959], [3.547, 0.665, 9.999], [10.014, 4.43, 11.193], [3.418, 9.474, 7.551], [5.126, 1.162, 10.327], [8.483, 7.932, 8.496], [2.844, -0.004, 13.978], [4.455, 5.193, 6.0], [5.246, 6.572, 5.638], [1.819, 4.564, 6.364], [10.252, 9.287, 12.884], [4.248, 5.209, 7.658], [6.756, 0.842, 10.338], [0.631, 3.496, 10.46], [4.368, 4.004, 12.144], [0.302, 5.82, 14.837], [0.328, 7.123, 8.96], [8.828, 8.642, 12.325], [2.917, 0.579, 15.503], [2.089, 4.026, 10.904], [0.644, 3.569, 8.869], [4.739, 2.2, 7.714], [10.146, 8.079, 6.586], [4.772, 8.794, 6.975], [7.354, 9.397, 12.456], [6.522, 4.073, 8.049], [7.016, 1.912, 6.436], [3.622, 9.763, 9.154], [6.17, 6.789, 8.096], [7.959, 1.617, 11.18], [5.922, 2.996, 6.958], [5.887, 7.631, 6.722], [9.404, 1.669, 11.943], [8.675, 8.676, 7.07], [2.942, 6.126, 12.665], [8.685, 10.321, 7.119], [3.879, 8.859, 12.07], [0.257, 4.085, 6.261], [2.465, 3.141, 6.886], [3.186, 9.853, 16.557], [2.119, 8.528, 7.404], [7.323, 1.287, 8.885], [10.026, 3.853, 7.715], [3.101, 0.407, 6.818], [5.366, 3.873, 5.698], [5.663, 4.916, 11.655], [0.922, 7.451, 7.467], [8.631, 5.19, 11.627], [5.771, 6.194, 12.608], [9.201, 5.213, 8.115], [10.564, 2.016, 15.952], [5.29, 5.31, 10.12], [3.167, 1.871, 7.566], [7.318, 8.254, 6.232], [9.79, 2.102, 21.908], [8.435, 9.106, 23.368], [3.184, 5.601, 23.378], [8.434, 5.601, 23.37], [9.803, 5.6, 21.901], [7.133, 3.849, 23.007], [9.802, 9.103, 21.899], [3.713, 7.178, 17.937], [3.917, 4.969, 15.333], [4.632, 9.149, 19.793], [1.888, 7.351, 23.008], [7.14, 7.352, 22.999], [4.711, 5.743, 19.791], [8.376, 0.366, 21.418], [5.985, 2.104, 23.436], [7.607, 1.791, 14.448], [5.573, 7.563, 18.704], [3.126, 3.844, 21.427], [6.278, 3.173, 14.179], [1.88, 0.354, 23.015], [4.404, 2.037, 19.876], [1.285, 7.62, 18.91], [5.507, 8.22, 16.665], [1.934, 7.4, 16.169], [2.396, 6.027, 14.684], [0.732, 2.102, 23.437], [5.655, 3.849, 21.623], [5.785, 4.406, 15.646], [10.345, 3.915, 19.077], [4.55, 5.602, 21.905], [0.407, 3.849, 21.625], [5.995, 5.607, 23.428], [8.461, 4.002, 18.305], [7.12, 6.228, 18.948], [3.139, 7.354, 21.424], [5.654, 0.356, 21.623], [4.538, 2.103, 21.914], [7.051, 2.343, 16.489], [3.632, 0.419, 19.231], [9.774, 5.69, 19.837], [5.996, 9.1, 23.429], [8.073, 8.491, 15.619], [5.665, 7.353, 21.611], [1.788, 0.662, 18.792], [7.133, 0.354, 23.007], [9.995, 2.099, 19.885], [4.55, 9.103, 21.907], [10.392, 0.301, 18.91], [3.176, 2.105, 23.396], [2.612, 6.293, 19.343], [8.377, 3.843, 21.419], [6.443, 4.264, 19.288], [0.743, 5.605, 23.432], [9.751, 9.105, 19.808], [3.184, 9.105, 23.379], [9.357, 0.985, 15.436], [0.406, 0.356, 21.624], [3.125, 0.365, 21.429], [8.973, 6.659, 15.188], [10.068, 0.368, 12.656], [1.882, 3.849, 23.014], [8.427, 2.104, 23.387], [3.834, 7.596, 14.653], [0.417, 7.352, 21.615], [8.373, 0.516, 18.238], [8.39, 7.354, 21.414], [6.866, 0.251, 19.549], [8.818, 7.352, 19.165], [1.704, 4.154, 13.444], [0.742, 9.099, 23.431], [1.616, 4.73, 18.705], [7.026, 2.28, 19.368], [5.606, 1.197, 16.557], [8.183, 2.291, 17.906], [9.189, 2.742, 13.172], [7.341, 5.672, 15.549], [6.41, 8.941, 15.296], [0.728, 7.894, 17.303], [5.568, 4.174, 17.624], [1.481, 1.33, 15.735], [9.456, 9.693, 15.767], [10.379, 4.288, 13.819], [3.635, 8.136, 16.356], [9.028, 5.524, 13.191], [9.626, 7.045, 17.212], [10.238, 3.427, 15.343], [10.17, 2.185, 17.533], [10.58, 9.568, 17.194], [4.078, 1.661, 15.869], [7.211, 8.76, 19.106], [4.6, 7.505, 12.97], [6.398, 0.176, 15.415]]}, "run_times": ["melt and quench of 2 cells with the learned potential PET-MAD, 64 runs (164 atoms): 2,020 to 6,448 s each on 4 vCPUs (AMD EPYC, Intel Xeon).", "r²SCAN relaxation, 128 runs (164 atoms): 102 to 666 s each on 16 vCPUs (AMD EPYC, Intel Xeon).", "HSE06 single point, 4 runs (164 atoms): 408 to 1,128 s each on 16 vCPUs (AMD EPYC, Intel Xeon)."]}